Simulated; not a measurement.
{"series": "on bare TiN(100): WF₆ loses one F after another, the first as it arrives from the gas", "what_changes": "the number of ligands already lost", "about": "These values are gathered from the members' own records, and the series may have further members that aren't given here. A pair of members is compared in the methods that have both. The methods disagree on it if two put it in opposite orders, each by more than any stated margin, and it's otherwise too close to tell if one is within that margin. Signs are counted likewise. A percentage is null where the mean size is within the margin. Agreement between methods doesn't show that they're right.", "quantities": [{"quantity": "the barrier from the lowest earlier minimum on the surface to the saddle, in eV", "methods_and_checks": [{"for": ["0"], "about": "Plane-wave PAW DFT on slabs in the DFT code, with no zero-point terms. A learned potential proposed the structures, r²SCAN+rVV10 converged them, and any other method is a single point on those. This sort of step missed our check against measurements. Against 10 barriers from the gas to the dissociation of H₂, CH₄ and NH₃ on elemental metals, derived from experiments, r²SCAN+rVV10 was off by 0.34 eV on average (55% of their mean size), and too low in 9. Of 24 differences over 0.3 eV between those cases, r²SCAN+rVV10 had the right sign in 24, and was off by 0.26 eV (35%) on average. Most of the references are for a rigid face, where ours relaxes. That of H₂ on Ru is on the way in from the gas, where ours is a later saddle. No precursor was checked. RPBE has no dispersion term, so can put a state that dispersion binds, as it does a large adsorbed molecule, far too high. The methods' agreement is therefore also counted without it."}, {"for": ["1"], "about": "Plane-wave PAW DFT on slabs in the DFT code, with no zero-point terms. A learned potential proposed the structures, r²SCAN+rVV10 converged them, and any other method is a single point on those. This sort of step hasn't been checked against measurements. Where 17 of our saddles' energies from the gas were set against experiments, mostly for small molecules on silicon and metals, r²SCAN+rVV10 was off by 0.38 eV on average (70% of their mean size), and too low in 16. On the same structures the error was 0.30 eV (55%) in rev-vdW-DF2, 0.28 eV (51%) in RPBE. RPBE has no dispersion term, so can put a state that dispersion binds, as it does a large adsorbed molecule, far too high. The methods' agreement is therefore also counted without it."}], "members": [{"member": "0", "note": "Its own record lists a doubt. The program warned of one of its states in rev-vdW-DF2 and RPBE.", "r²SCAN+rVV10": 0.54, "rev-vdW-DF2": 0.58, "RPBE": 0.47}, {"member": "1", "note": "Its own record lists a doubt. The program warned of one of its states in rev-vdW-DF2 and RPBE.", "r²SCAN+rVV10": 1.33, "rev-vdW-DF2": 1.28, "RPBE": 1.29}], "agreement": {"margin": 0.03, "all methods but RPBE": {"on_each_member's_sign": {"agree": 2, "disagree": 0}, "on_each_pair's_order": {"agree": 1, "disagree": 0}}, "all methods": {"on_each_member's_sign": {"agree": 2, "disagree": 0}, "on_each_pair's_order": {"agree": 1, "disagree": 0}}, "rev-vdW-DF2 against r²SCAN+rVV10": {"on_each_member's_sign": {"agree": 2, "disagree": 0}, "on_each_pair's_order": {"agree": 1, "disagree": 0}, "mean_difference": -0.005, "mean_absolute_difference_as_percent_of_the_mean_size": 4.8, "mean_absolute_difference_in_changes_between_members_as_percent_of_their_mean_size": 11.4}, "RPBE against r²SCAN+rVV10": {"on_each_member's_sign": {"agree": 2, "disagree": 0}, "on_each_pair's_order": {"agree": 1, "disagree": 0}, "mean_difference": -0.055, "mean_absolute_difference_as_percent_of_the_mean_size": 5.9, "mean_absolute_difference_in_changes_between_members_as_percent_of_their_mean_size": 3.8}}}, {"quantity": "the largest rise on the whole way from the reactants to the products, any desorption included, in eV", "methods_and_checks": [{"for": ["0"], "about": "Plane-wave PAW DFT on slabs in the DFT code, with no zero-point terms. A learned potential proposed the structures, r²SCAN+rVV10 converged them, and any other method is a single point on those. This sort of step missed our check against measurements. Against 10 barriers from the gas to the dissociation of H₂, CH₄ and NH₃ on elemental metals, derived from experiments, r²SCAN+rVV10 was off by 0.34 eV on average (55% of their mean size), and too low in 9. Of 24 differences over 0.3 eV between those cases, r²SCAN+rVV10 had the right sign in 24, and was off by 0.26 eV (35%) on average. Most of the references are for a rigid face, where ours relaxes. That of H₂ on Ru is on the way in from the gas, where ours is a later saddle. No precursor was checked. RPBE has no dispersion term, so can put a state that dispersion binds, as it does a large adsorbed molecule, far too high. The methods' agreement is therefore also counted without it."}, {"for": ["1"], "about": "Plane-wave PAW DFT on slabs in the DFT code, with no zero-point terms. A learned potential proposed the structures, r²SCAN+rVV10 converged them, and any other method is a single point on those. This sort of step hasn't been checked against measurements. Where 17 of our saddles' energies from the gas were set against experiments, mostly for small molecules on silicon and metals, r²SCAN+rVV10 was off by 0.38 eV on average (70% of their mean size), and too low in 16. On the same structures the error was 0.30 eV (55%) in rev-vdW-DF2, 0.28 eV (51%) in RPBE. RPBE has no dispersion term, so can put a state that dispersion binds, as it does a large adsorbed molecule, far too high. The methods' agreement is therefore also counted without it."}], "members": [{"member": "0", "note": "Its own record lists a doubt. The program warned of one of its states in rev-vdW-DF2 and RPBE.", "r²SCAN+rVV10": 0.54, "rev-vdW-DF2": 0.58, "RPBE": 0.47}, {"member": "1", "note": "Its own record lists a doubt. The program warned of one of its states in rev-vdW-DF2 and RPBE.", "r²SCAN+rVV10": 1.33, "rev-vdW-DF2": 1.28, "RPBE": 1.29}], "agreement": {"margin": 0.03, "all methods but RPBE": {"on_each_member's_sign": {"agree": 2, "disagree": 0}, "on_each_pair's_order": {"agree": 1, "disagree": 0}}, "all methods": {"on_each_member's_sign": {"agree": 2, "disagree": 0}, "on_each_pair's_order": {"agree": 1, "disagree": 0}}, "rev-vdW-DF2 against r²SCAN+rVV10": {"on_each_member's_sign": {"agree": 2, "disagree": 0}, "on_each_pair's_order": {"agree": 1, "disagree": 0}, "mean_difference": -0.005, "mean_absolute_difference_as_percent_of_the_mean_size": 4.8, "mean_absolute_difference_in_changes_between_members_as_percent_of_their_mean_size": 11.4}, "RPBE against r²SCAN+rVV10": {"on_each_member's_sign": {"agree": 2, "disagree": 0}, "on_each_pair's_order": {"agree": 1, "disagree": 0}, "mean_difference": -0.055, "mean_absolute_difference_as_percent_of_the_mean_size": 5.9, "mean_absolute_difference_in_changes_between_members_as_percent_of_their_mean_size": 3.8}}}, {"quantity": "the reaction energy, in eV", "methods_and_checks": [{"for": ["0"], "about": "Plane-wave PAW DFT on slabs in the DFT code, with no zero-point terms. A learned potential proposed the structures, r²SCAN+rVV10 converged them, and any other method is a single point on those. This sort of step missed our check against measurements. Against 10 barriers from the gas to the dissociation of H₂, CH₄ and NH₃ on elemental metals, derived from experiments, r²SCAN+rVV10 was off by 0.34 eV on average (55% of their mean size), and too low in 9. Of 24 differences over 0.3 eV between those cases, r²SCAN+rVV10 had the right sign in 24, and was off by 0.26 eV (35%) on average. Most of the references are for a rigid face, where ours relaxes. That of H₂ on Ru is on the way in from the gas, where ours is a later saddle. No precursor was checked. RPBE has no dispersion term, so can put a state that dispersion binds, as it does a large adsorbed molecule, far too high. The methods' agreement is therefore also counted without it."}, {"for": ["1"], "about": "Plane-wave PAW DFT on slabs in the DFT code, with no zero-point terms. A learned potential proposed the structures, r²SCAN+rVV10 converged them, and any other method is a single point on those. This sort of step hasn't been checked against measurements. Where 17 of our saddles' energies from the gas were set against experiments, mostly for small molecules on silicon and metals, r²SCAN+rVV10 was off by 0.38 eV on average (70% of their mean size), and too low in 16. On the same structures the error was 0.30 eV (55%) in rev-vdW-DF2, 0.28 eV (51%) in RPBE. RPBE has no dispersion term, so can put a state that dispersion binds, as it does a large adsorbed molecule, far too high. The methods' agreement is therefore also counted without it."}], "members": [{"member": "0", "note": "Its own record lists a doubt. On a finer k-mesh, r²SCAN+rVV10 gives -4.97 eV. The program warned of one of its states in rev-vdW-DF2 and RPBE.", "r²SCAN+rVV10": -4.99, "rev-vdW-DF2": -4.08, "RPBE": -2.7}, {"member": "1", "note": "Its own record lists a doubt. In RPBE another of its products lies lower. The program warned of one of its states in rev-vdW-DF2 and RPBE.", "r²SCAN+rVV10": 0.38, "rev-vdW-DF2": 0.37, "RPBE": 0.48}], "agreement": {"margin": 0.03, "all methods but RPBE": {"on_each_member's_sign": {"agree": 2, "disagree": 0}, "on_each_pair's_order": {"agree": 1, "disagree": 0}}, "all methods": {"on_each_member's_sign": {"agree": 2, "disagree": 0}, "on_each_pair's_order": {"agree": 1, "disagree": 0}}, "rev-vdW-DF2 against r²SCAN+rVV10": {"on_each_member's_sign": {"agree": 2, "disagree": 0}, "on_each_pair's_order": {"agree": 1, "disagree": 0}, "mean_difference": 0.45, "mean_absolute_difference_as_percent_of_the_mean_size": 17.1, "mean_absolute_difference_in_changes_between_members_as_percent_of_their_mean_size": 17.1}, "RPBE against r²SCAN+rVV10": {"on_each_member's_sign": {"agree": 2, "disagree": 0}, "on_each_pair's_order": {"agree": 1, "disagree": 0}, "mean_difference": 1.2, "mean_absolute_difference_as_percent_of_the_mean_size": 44.5, "mean_absolute_difference_in_changes_between_members_as_percent_of_their_mean_size": 40.8}}}]}